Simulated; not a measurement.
{"formula": "TiO2", "space_group": "P4_2/mnm", "property": "point defect", "of": {"defect": "Ga on Ti's site"}, "method": {"name": "HSE06 supercell at one k-point, with the atoms relaxed from where r²SCAN left them after a search in PBEsol, and corrected for its size, with r²SCAN's changes of energy in a larger supercell of 192 atoms", "program": "VASP 6.6.1, with our DFT code for the band gap and the permittivities, and pydefect 0.10.1 for the correction", "known_error": "Only two deep acceptors' levels were checked, which were 0.06 and 0.13 eV deeper than measured; it binds localised holes less deeply than our study in r²SCAN, by up to 2 eV in the widest gaps; those tests had no larger supercell and no relaxation in the hybrid."}, "notes": ["This Ga has no valence electron left to give once the defect's charge is −1, so at +1 the further holes are on the host's atoms, some of which may have formed a new bond. Only the nearest neighbours are listed, so longer bonds may be left out.", "In such a compound of Ti, HSE06's gap may be too wide as well as too narrow, and the levels' depths err with it.", "The remaining notes are on the crystal's structure and ground state.", "A real form can lie above another if it is made at high pressure or temperature. DFT can also misrank two forms, as r²SCAN puts rutile above anatase, and hcp Co above bcc.", "The gap in r²SCAN is typically 20 to 30% too narrow, by our tests."], "caution": "Some of these results are doubtful; see the notes after them.", "values": {"host_band_gap_eV": 3.4, "stable_charges": [1, -1], "further_charges_may_be_stable": true, "transition_levels": [{"charges": "+1/-1", "above_valence_band_eV": 0.39, "below_conduction_band_eV": 3.01}]}, "structure": {"cell": {"a": 4.597, "c": 2.954}, "sites": [["Ti", "2a", 0, 0, 0], ["O", "4f", 0.3046, 0.3046, 0]], "relaxed_in": "r²SCAN", "starting_structure": "a measured one from the Crystallography Open Database"}, "ground_state": {"method": "r²SCAN", "program": "our DFT code", "energy_above_hull_meV_per_atom": 14, "magnetic_order": "none"}, "notes_on_the_results": {"notes": ["Charges from +1 to −1 were calculated, in a supercell of 78 atoms whose images lie 9.7 Å apart. There, at one mean-value k-point, away from Γ, VASP relaxed twelve defect structures with PBEsol, and then, with r²SCAN, the best at each charge that the defect held. A relaxation stops, often at its first step in the second functional, once it is predicted to gain under 4 meV more in the first or 8 meV in the second, and that gain is counted. One that runs out of steps may have up to 50 meV left. The size correction (after Kumagai and Oba) uses a static permittivity of over 200.", "VASP then relaxed the perfect cell and three of the defect's structures in HSE06, on the same lattice. The perfect cell's atoms moved by up to 0.01 Å, which gained 0.03 eV, and the defect's structures were given the same moves beforehand. The valence-band top is the perfect cell's highest level, moved by r²SCAN's step from its k-point to the true top. The gap of 3.40 eV is HSE06's by our DFT code on r²SCAN's structure, plus the 0.02 eV by which relaxing widened it at the cell's k-point.", "With r²SCAN, VASP also relaxed the states that are stable or nearly so in a larger supercell, of 192 atoms whose images lie 13.0 Å apart, and corrected them likewise. That changed their energies by +0.05 eV at +1, 0.00 eV at 0 and +0.03 eV at −1. HSE06 wasn't run in that cell, and its energies at those charges are given the same changes.", "As the Fermi level rises through the gap, the defect's charge goes from +1 to −1. (+1/−1) lies 0.39 eV above the valence-band top and 3.01 eV below the conduction-band bottom. It takes more than one electron at once, but there the charge 0 lies 0.04 eV higher, so near that a negative U isn't shown.", "Counting from the valence-band top, the study from r²SCAN's energies, in HSE06's gap of 3.38 eV on r²SCAN's structure, has (+1/0) unsettled at 0.06 eV; (0/−1) at 0.14 eV. That study's energy at a charge of 0 isn't plain r²SCAN's, whose self-interaction tends to spread a carrier. The trapped hole's energy is taken from its orbital, as calculated in the same structure without that carrier.", "At a charge of −1, it has 6 O at 1.99 Å, where Ti had 6 O at 1.94 to 1.99 Å. At a charge of +1, it has 6 O at 1.85 to 2.09 Å, where Ti had 6 O at 1.94 to 1.99 Å, and lies 0.3 Å off the site, and one O atom has moved 0.9 Å off its site.", "The defect's own relaxation in HSE06 gained 0.07 eV at +1, 0.06 eV at 0 and 0.02 eV at −1.", "The following capture's numbers are only for information, and aren't settled, since one of its two states isn't counted as stable. At a charge of 0 the defect can capture an electron from the conduction-band bottom, which frees 3.06 eV. The atoms then move, by 2.7 amu^½ Å in mass-weighted distance, and give 1.40 eV to phonons, so the emission peaks at 1.65 eV. Of that relaxation, 0.30 eV is the correction for the cell's size, mostly for the ions' polarisation beyond it. The motion and its forces are only those within the cell. By the forces that set off that motion, the phonons' mean energy is 54 meV, and so the Huang–Rhys factor is 26. That makes the band 0.65 eV wide at half its height in the cold, and 0.74 eV at 300 K. The two states' parabolas cross 0.49 eV up, which is the classical barrier to capture without light. Any error in HSE06's gap passes into these energies. This capture is at the level (0/−1), 0.35 eV above the valence-band top and 3.06 eV below the conduction-band bottom. That isn't among the levels above, since the state at a charge of 0 misses being stable by 0.04 eV where it comes nearest. In that state, with one unpaired electron and 74% of the atoms' spin on one O, it has 6 O at 1.93 to 2.05 Å, where Ti had 6 O at 1.94 to 1.99 Å.", "The remaining notes are on the crystal's structure and ground state.", "The crystal lies 14 meV per atom above another structure of this formula, a measured one (COD 7206075) in space group I4_1/amd."]}, "run_times": {"this_property": ["Our DFT code, r²SCAN single point (6 atoms, 144 k-points): 5 s on 4 vCPUs (AMD EPYC).", "Our DFT code, HSE06 single point with band energies (6 atoms, 200 k-points, bands at 3 k-points): 17 s on 16 vCPUs (AMD EPYC).", "Our DFT code, r²SCAN single point with band energies (6 atoms, 490 k-points, bands at 4 k-points): 9 s on 4 vCPUs (Intel Xeon).", "Our DFT code, r²SCAN DFPT Γ-point phonons, permittivity and Born charges with their ground state (6 atoms, 216 k-points, 216-point k-mesh for the density and further k-points of its own for the field's response): 23 s on 4 vCPUs (AMD EPYC).", "Our DFT code, r²SCAN DFPT Γ-point phonons with their ground state (6 atoms, 882 k-points): 14 s on 16 vCPUs (AMD EPYC).", "pydefect, finite-size charge corrections, 21 runs: 2 to 4 s each on 4 vCPUs, summing to 50 s.", "Its runs, timed or not, include those on the perfect crystal, and the semilocal search for the defect's structures."]}}